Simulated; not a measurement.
{"formula": "AgMnSnS4", "space_group": "Imma", "property": "magnetocrystalline anisotropy and orbital moments", "method": {"name": "r²SCAN with spin–orbit coupling, in the projected form, by second variation, without the spins' canting", "program": "dft", "known_error": "Our tests hardly cover such a crystal, and so don't give its error. r²SCAN has no unique form for spins that can tilt. On 60 random magnets with small cells, in the DFT code but with older PAW data and coarser k-meshes, the spin–orbit part in its multicollinear form, which we trust less, differed from the projected form's by a median of 21%, and had the other sign for 6."}, "notes": ["None of the insulators with first-row d³ or high-spin d⁵ ions that we set against measurement had a measured anisotropy over 0.3 meV per magnetic atom. Where the calculated one was larger, PBE and r²SCAN have differed by as much as a factor of two or three.", "The anisotropy is for 0 K, and includes the dipolar energy. We haven't tested the orbital moments against measurements.", "The remaining notes are on the crystal's structure and ground state.", "r²SCAN can choose the wrong magnetic order, or give one to a crystal that really has none."], "caution": "Some of these results are doubtful; see the notes after them.", "structure": {"cell": {"a": 7.153, "b": 7.399, "c": 11.099}, "sites": [["Ag", "4e", 0, 0.25, 0.6473], ["Mn", "4c", 0.25, 0.25, 0.25], ["Sn", "4a", 0, 0, 0], ["S", "8h", 0, 0.0335, 0.2354], ["S", "8i", 0.244, 0.25, 0.0084]], "relaxed_in": "r²SCAN", "starting_structure": "a calculated one from the Alexandria database"}, "values": {"anisotropy_constant_MJ_per_m3": 0.48, "anisotropy_energy_meV_per_magnetic_atom": 0.44, "easy_axis": "c", "hard_axis": "b", "direction_is_clear_of_the_known_error": null, "orbital_moments_μB": {"spins along c": {"Mn": -0.005}, "spins along a": {"Mn": 0.003}}}, "ground_state": {"method": "r²SCAN", "program": "dft", "energy_above_hull_meV_per_atom": 0, "magnetic_order": "antiferromagnetic"}, "notes_on_the_results": {"notes": ["In the calculated order, spins are opposed in all of the Mn–Mn pairs at 3.58 Å. The real crystal's pattern can be another.", "These values may be far off, even in sign, since it is an insulator whose Mn has 4 of one spin's d orbitals, and none of the other's, over 80% full.", "Spin–orbit coupling is added to the collinear state by second variation. In r²SCAN the spin moments within atomic spheres are Mn ±3.72 μB. Without spin–orbit coupling, and on a rough k-mesh, the gap is about 0.3 eV.", "The easiest direction comes out as c. Spins along a cost 0.44 meV per magnetic atom more, and along b, the hardest, 0.47. The barrier between the first two is K = 0.48 MJ/m³.", "In meV per magnetic atom, the energy along a less that along c is made of +0.395 from spin–orbit coupling in second variation and +0.048 from the dipolar fields between the atoms (without a sample's shape). Half the change in each element's spin–orbit energy is Ag +0.018, Mn +0.408, Sn +0.016, S −0.046. That splits what two elements cause together equally between them, and would add up to the first part if second order were exact.", "Orbital moments are means over a site's atoms, projected on orthogonalised (Löwdin) atomic orbitals, in second variation, and positive where parallel to the atom's spin.", "The dipolar part is summed over the spin density of the run without spin–orbit coupling. It leaves out each atom's field on itself, taking an atom to be all the points that lie nearest to it. With touching spheres as the atoms, it would be +0.053 meV per magnetic atom, in place of +0.048.", "In its projected form, r²SCAN sees the spin density only along the direction that is being tested, so a tilt of the spins away from that direction has no exchange field. Symmetry lets the spins cant when they lie along some of these directions. The projected form leaves out the energy of that canting, which can exceed the whole anisotropy, and reverse its sign. Second variation in the multicollinear form, which includes canting but can also give an ion a false anisotropy, above all one of spin ½, would make the whole energy along a less that along c +0.51 meV per magnetic atom, in place of +0.44.", "The finest k-mesh has 384 points, with a smearing of 0.05 eV. The directions are compared by their free energies at that smearing. The PAW data and the cutoff, of 528 eV, are the defaults of the DFT code.", "The remaining notes are on the crystal's structure and ground state.", "Calculated moments can open a gap as narrow as this crystal's in one that is really a metal, as r²SCAN's do in TaSe₂, though a real gap may also be wider."]}, "run_times": {"this_property": ["r²SCAN single point (14 atoms, 48 k-points, spin-polarised): 29 s on 4 vCPUs (Intel Xeon).", "NumPy and SciPy, dipolar sum over the spin density: 16 s on 4 vCPUs (Intel Xeon).", "r²SCAN single point with force-theorem magnetic anisotropy, continued from the converged state, 2 runs (14 atoms, 48 k-points, 384-point k-mesh for the non-self-consistent bands, spin-polarised): 4.0 to 5.5 min each on 4 vCPUs (Intel Xeon).", "Together these used 41 vCPU-minutes."]}}